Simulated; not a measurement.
{"formula": "BaCdPF", "space_group": "P4/nmm", "property": "large polarons", "method": {"name": "r²SCAN, by Fröhlich's model and Feynman's solution of it, from the band masses, the Born charges and the vibrations at Γ", "program": "dft", "known_error": "In our tests on six simple semiconductors and halides, the electrons' coupling lay within 20% of the value that follows from measurements in five (listed by Devreese, arXiv:cond-mat/0004497) and was half of it in CuCl (whose measured phonon we took from memory), and holes, edges of d or f bands and compounds of Pb, Bi or Po weren't tested."}, "notes": ["Masses are in electron masses, at the polar phonons' energy from each band edge, and α is the Fröhlich coupling. The model leaves out short-range forces, which can trap a carrier whatever its α.", "The remaining notes are on the crystal's structure and ground state.", "The gap in r²SCAN is typically 20 to 30% too narrow, by our tests."], "caution": "Some of these results are doubtful; see the notes after them.", "structure": {"origin_choice": 2, "cell": {"a": 4.347, "c": 9.529}, "sites": [["Ba", "2c", 0.25, 0.25, 0.3419], ["Cd", "2a", 0.75, 0.25, 0], ["P", "2c", 0.25, 0.25, 0.831], ["F", "2b", 0.75, 0.25, 0.5]], "relaxed_in": "r²SCAN", "starting_structure": "a calculated one from the Materials Project"}, "values": {"electron_frohlich_coupling": 1.2, "electron_polaron_binding_meV": 41, "electron_polaron_mass_m_e": 0.36, "hole_frohlich_coupling": null, "hole_polaron_binding_meV": null, "hole_polaron_mass_m_e": null, "mean_longitudinal_polar_phonon_meV": 33}, "ground_state": {"method": "r²SCAN", "program": "dft", "energy_above_hull_meV_per_atom": 0, "magnetic_order": "none"}, "notes_on_the_results": {"notes": ["ε∞ is 6.47 and ε₀ is 17.0, and 1/ε∞ − 1/ε₀, as a mean over directions, is 0.0982. The longitudinal polar modes that screen most lie between 34 and 40 meV.", "Electrons, at Γ: the conductivity mass is 0.29, and α uses ⟨√m⟩² = 0.33. Summed over the polar modes, α is 1.20, and with a mean phonon of 33 meV the length √(ħ/2mω) is 18.6 Å. The polaron is bound by 40.9 meV, and its mass is 0.36. With the band's anisotropy, the coupling is taken to add to the polaron's mass as α = 1.36 would in a round band. By direction and band, the masses run from about 0.20 to 1.3 or more, so one mass stands for them only roughly.", "Holes, at Γ: their bands are flat in some direction, so they have no mass, and the model doesn't apply.", "With so narrow a calculated gap, ε∞ and a light band's mass can be far off, and the polarons' values with them."]}, "run_times": {"this_property": ["r²SCAN DFPT Γ-point phonons, permittivity and Born charges with their ground state (8 atoms, 128 k-points, 432-point k-mesh for the density and further k-points of its own for the field's response): 56 s on 16 vCPUs (AMD EPYC).", "r²SCAN single point with band energies (8 atoms, 64 k-points, bands at 49 k-points): 14 s on 4 vCPUs (AMD EPYC).", "Together these used 16 vCPU-minutes."]}}